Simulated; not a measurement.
{"formula": "Ti3Si", "space_group": "P4_2/n", "property": "surface energy and work function", "of": {"face": "(0 0 1)", "termination": "Ti (out of TiSi), with Si (out of TiSi) at 0.33 Å and Ti at 1.25 Å beneath it as cut"}, "method": {"name": "r²SCAN on a slab", "program": "dft", "known_error": "In our r²SCAN tests on four faces of Fe and Ni, work functions were 0.25 to 1.0 eV too low, and Fe's mean surface energy matched measurement; other magnets' are untested."}, "notes": ["Those differ slightly, which adds to the error of any difference between the runs, and can by itself fail a check.", "The slab was started in the crystal's magnetic order, and no other was tried at the face.", "The surface stress is rough: in our test on one face of a metal, it went from 0.8 to 1.9 N/m with the mesh and the thickness.", "The moments are sizes, for each element's outermost atoms, however deep those lie. Each is within a sphere whose radius is about 0.4 of its atom's shortest bond, so a change in that bond at the face changes the value by that alone.", "The cut isn't flat, but goes round some atoms.", "The cut breaks 35.0 Ti–Ti (2.81 to 3.21 Å) and 15.6 Ti–Si (2.56 to 2.66 Å) bonds per nm², for the two new faces together.", "The slab is bare and stoichiometric. A learned potential (PET-OMat) chose its cut and starting positions, from which r²SCAN relaxed it. A reconstruction may have been missed, and no other thickness was tried.", "The remaining notes are on the crystal's structure and ground state.", "r²SCAN can give a metal moments that are too large, or that the real one lacks, and can choose the wrong order."], "structure": {"origin_choice": 2, "cell": {"a": 10.14, "c": 5.095}, "sites": [["Ti", "8g", 0.0334, 0.5704, 0.2464], ["Ti", "8g", 0.1068, 0.2203, 0.0289], ["Ti", "8g", 0.1414, 0.6677, 0.7167], ["Si", "8g", 0.0456, 0.2063, 0.536]], "relaxed_in": "r²SCAN", "starting_structure": "a calculated one from the Materials Project", "slab": {"atoms": 96, "thickness_A": 15.3, "surface_cell": {"a": 10.14, "b": 10.14, "gamma": 90.0}}}, "values": {"surface_energy_J_per_m2": 2.1, "work_function_eV": 4.06, "tensile_surface_stress_averaged_over_directions_N_per_m": 1.0, "outer_atoms_move_out_from_slab_middle_A": {"Ti": -0.22}, "moment_within_spheres_of_topmost_atoms_μB": {"Ti": 0.81}, "their_moment_within_spheres_in_the_crystal_μB": {"Ti": 0.17}}, "ground_state": {"method": "r²SCAN", "program": "dft", "energy_above_hull_meV_per_atom": 8, "magnetic_order": "antiferromagnetic"}, "notes_on_the_results": {"notes": ["Another cut of this face gives 2.17 J/m²."]}, "run_times": {"this_property": ["The learned potential PET-OMat, first guess at the structure, which DFT may not use (32 atoms): 10 s on 4 vCPUs (AMD EPYC).", "The learned potential PET-OMat, screening and relaxations of candidate slabs, 4 runs: from 47 s (at most 96 atoms, 1 face) to 2.6 min (at most 96 atoms, 8 faces) on 16 vCPUs (AMD EPYC), summing to 7.2 min.", "r²SCAN relaxation in a fixed cell (64 atoms, 24 k-points, spin-polarised, cell with vacuum, 5 steps): 6.4 min on 16 vCPUs (AMD EPYC).", "r²SCAN relaxation in a fixed cell, 2 runs (96 atoms, 16 k-points, spin-polarised, cell with vacuum): 7.5 min (5 steps) and 11 min (8 steps) on 32 vCPUs (AMD EPYC).", "r²SCAN single point, 7 runs (spin-polarised): from 3.6 min (32 atoms, 468 k-points) to 13 min (64 atoms, 66 k-points, cell with vacuum) on 16 vCPUs (AMD EPYC), summing to 56 min.", "r²SCAN relaxation in a fixed cell, with its SCF unconverged (64 atoms, 32 k-points, spin-polarised, cell with vacuum): 60 min on 16 vCPUs (AMD EPYC).", "r²SCAN relaxation in a fixed cell (64 atoms, 32 k-points, spin-polarised, cell with vacuum, 5 steps): 5.6 h on 32 vCPUs (Intel Xeon).", "Together these used 225 vCPU-hours.", "These runs were for 4 cuts of its faces together."]}}